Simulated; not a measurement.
{"material": "amorphous SiO₂/largely crystalline HfO₂ with an oxide layer of 50% In and 50% Nb, at 10.9×10¹⁴ cations/cm²", "family": "thinner and thicker dipole layers between amorphous silica and largely crystalline hafnia", "design": {"dopant": "Nb", "codopant": "In", "share": 50, "cations": 12}, "added_cations_1e14_per_cm2": {"In": 5.44, "Nb": 5.44}, "method": "Learned potentials made this structure. NEP89 quenched the two films, and PET-MAD relaxed them, and then, with every mass set to 25 u, melted the middle of the stack at 5000 K, held it at 3200 K for 4.5 ps, cooled it to 1400 K in 9 ps and then to 100 K, and relaxed it. r²SCAN at 500 eV (PAW, Γ point, dipole correction) then relaxed it for up to 12 steps, towards 0.12 eV/Å. Atoms tagged 0 stayed where the potentials put them, and those tagged 2 moved as one body. The undoped stacks' and crystalline oxides' values were calculated beforehand in the DFT code, with the same PAW files. A threshold shift is the vacuum step of a blank, which is the same stack with a layer of HfO₂, less this stack's. The blank's layer has as many cations as this one. What HSE06 adds to the blank is taken from a blank with eight. No cell was tested for whether bonds still join the silica to the hafnia.", "check_against_measurements": "At this dose the method failed its check. With La, Al and Y, mean shifts from the blank were 0.37 V off, where predicting no shift gives 0.29, though the three came out in the measured order. From the stack with no layer, which wasn't the check's zero, they were 0.20 V off. The measured values were interpolated or scaled from other doses, and the other elements and quantities are unchecked at this one. No measured shift was compared for In. No measured shift was compared for Nb.", "limits": "There is no silicon channel, gate metal or fixed charge, and the layer was put at the interface by hand. The potentials have no explicit long-range electrostatics. PET-MAD's energies favour large dipoles more than r²SCAN's do, so it probably exaggerates differences between layers. The slab's free faces can set its gap. The melt's height is fixed by an assumed volume for each oxide, which the added thickness mostly repeats.", "note": "This is one small glass. Its step scatters from glass to glass by 0.6 to 1.2 V, depending on the layer, so only the mean of many is a prediction. A state's shares are as the DFT code divides it among the atoms, and another division would give other shares.", "zero_of_the_shifts": "The blank only adds HfO₂ to HfO₂, which should shift nothing, yet its vacuum step lies 0.41 ± 0.05 V from that of the stack with no layer, for an unknown cause. So the zero of these shifts is unsure by about that much, and those from the blank were mostly more negative than the measured ones. This layer's mean shift is negative from the blank and positive from the stack with no layer, so the calculation doesn't show which way it moves a threshold.", "threshold_shift_of_all_cells_V": {"mean": -0.185, "standard_error": 0.071, "cells": 127, "mean_from_the_stack_with_no_layer": 0.226}, "r2SCAN": {"vacuum_step_hafnia_less_silica_eV": -1.602, "slab_gap_eV": 3.279, "highest_filled_state_shares": {"O": 0.96, "Si": 0.02, "Hf": 0.0, "Nb": 0.01, "In": 0.01}, "lowest_empty_state_shares": {"O": 0.35, "Si": 0.01, "Hf": 0.04, "Nb": 0.52, "In": 0.09}, "threshold_shift_V": 0.052, "largest_force_left_eV_per_angstrom": 0.064, "dopants": {"In": {"effective_coordination_number": 4.47, "oxygen_bond_angstrom": 2.114, "share_of_its_oxygens_on_Si": 0.46, "share_of_its_oxygens_on_Hf": 0.35}, "Nb": {"effective_coordination_number": 4.77, "oxygen_bond_angstrom": 1.938, "share_of_its_oxygens_on_Si": 0.33, "share_of_its_oxygens_on_Hf": 0.47}}, "Si_O_Si_bridges": 38, "oxygens_on_one_Si": 20, "O_O_bonds": 0}, "structure_from_the_learned_potentials": {"cell_angstrom": [10.5, 10.5, 31.0], "elements": "O Si Si O O O Si O O O O Si O Si Si O Si Si O O O Si Si O O O O O O O O O Si O O O Si Si O O O Si O O O O Si O Si O Si O O O O Si O O Si Si O O Si Si O O Si O Si O O O Hf O O Hf O O Hf O O O Hf Hf Hf O O Hf O O Hf O O Hf O O O Hf O O O O O O Hf Hf O O O O O O O O O O O Hf Hf O O O O O O Hf Hf O O Hf O O Hf Hf Hf O O O O Hf O Hf Hf Hf O Nb O In O O Nb O O In Nb Nb O O O O Nb O O O O O O In O Nb O O O O O O In In O In", "tags": "110111100111101011111011101101111001010000000011000001100111110010010000122122112221122122111222111111122111211212221221112122122211222221111221111111111111111111111111111111111111", "positions_angstrom": [[1.574, 2.612, 9.658], [2.194, 8.604, 9.394], [0.545, 3.571, 8.917], [8.611, 3.23, 13.937], [10.313, 4.48, 10.071], [7.382, 1.593, 11.172], [3.625, 2.443, 12.715], [4.433, 6.752, 5.33], [5.133, 9.379, 5.826], [8.779, 9.358, 10.49], [4.857, 5.524, 9.538], [9.54, 5.642, 10.952], [7.669, 9.936, 13.294], [8.955, 9.348, 6.967], [3.691, 1.91, 15.633], [5.259, 4.156, 5.386], [10.414, 7.244, 13.4], [9.022, 10.155, 18.679], [5.298, 9.232, 16.804], [3.352, 9.766, 9.51], [10.456, 6.589, 11.893], [8.358, 6.497, 8.221], [9.045, 9.763, 14.203], [1.221, 6.953, 14.274], [9.664, 0.794, 14.234], [4.256, 7.725, 7.768], [8.836, 6.52, 9.763], [8.53, 4.848, 11.977], [6.817, 6.023, 8.144], [0.126, 2.872, 15.659], [8.854, 9.135, 15.641], [7.59, 10.125, 18.014], [4.839, 10.477, 9.474], [9.848, 2.943, 7.943], [9.446, 10.3, 8.181], [6.707, 6.998, 15.425], [4.066, 5.213, 5.764], [1.193, 1.888, 11.085], [5.896, 3.523, 7.797], [5.955, 1.586, 5.871], [10.474, 4.151, 5.654], [6.244, 3.152, 6.251], [1.408, 8.662, 8.004], [2.59, 8.597, 5.763], [10.284, 9.016, 6.042], [8.441, 7.936, 7.541], [6.011, 2.401, 10.821], [0.012, 0.869, 10.496], [6.064, 0.06, 6.485], [7.864, 3.404, 6.064], [1.165, 8.214, 6.471], [2.559, 4.74, 5.317], [1.379, 4.453, 7.82], [0.359, 2.734, 12.15], [10.049, 8.832, 13.285], [1.242, 4.994, 6.268], [0.971, 6.608, 6.3], [2.636, 1.552, 11.748], [9.285, 2.158, 15.042], [10.071, 9.987, 9.752], [4.946, 1.523, 9.967], [6.589, 3.8, 10.132], [9.262, 3.897, 6.729], [3.867, 6.323, 8.557], [2.717, 7.036, 9.534], [5.434, 0.229, 7.985], [4.122, 8.143, 6.17], [0.863, 9.049, 10.234], [6.134, 4.733, 8.858], [9.126, 5.378, 7.37], [7.634, 10.082, 6.328], [3.843, 5.244, 7.364], [3.717, 2.026, 20.149], [5.532, 7.7, 23.866], [5.53, 10.423, 23.673], [1.941, 10.391, 17.943], [9.031, 7.699, 23.865], [7.283, 5.213, 25.628], [9.025, 4.953, 21.523], [7.214, 3.763, 21.673], [9.034, 10.423, 23.674], [0.28, 2.773, 25.678], [9.031, 3.92, 25.255], [7.305, 2.265, 20.31], [3.747, 7.473, 20.257], [3.78, 5.214, 25.628], [9.029, 2.449, 23.865], [5.752, 0.424, 17.913], [3.78, 8.022, 25.68], [7.281, 2.772, 25.683], [8.995, 10.041, 21.641], [0.181, 8.985, 21.742], [4.114, 6.818, 18.178], [9.032, 9.17, 25.256], [0.282, 8.022, 25.679], [0.282, 10.464, 25.63], [1.688, 0.712, 19.986], [2.096, 4.808, 21.623], [3.762, 0.973, 21.895], [3.694, 8.962, 21.745], [8.878, 6.195, 19.964], [5.506, 6.007, 20.042], [9.096, 3.331, 20.093], [0.28, 5.214, 25.628], [2.032, 3.92, 25.254], [7.19, 7.417, 20.115], [7.259, 6.291, 21.982], [5.447, 8.629, 19.972], [7.281, 10.462, 25.63], [9.136, 6.549, 14.204], [2.382, 8.852, 16.976], [9.033, 5.173, 23.67], [3.771, 6.334, 22.032], [2.032, 10.422, 23.673], [5.532, 5.174, 23.672], [5.532, 2.449, 23.867], [7.371, 1.027, 22.02], [5.532, 3.92, 25.255], [7.281, 6.585, 24.154], [2.004, 3.083, 20.493], [5.129, 1.695, 16.372], [0.382, 6.216, 21.759], [2.032, 2.448, 23.865], [3.82, 3.72, 21.964], [3.781, 2.773, 25.681], [3.781, 1.333, 24.156], [5.467, 4.803, 21.671], [7.282, 8.022, 25.682], [2.03, 5.174, 23.672], [2.031, 9.17, 25.256], [6.832, 2.2, 18.366], [0.593, 2.601, 18.427], [0.28, 6.584, 24.154], [5.532, 9.17, 25.256], [0.28, 1.334, 24.155], [2.031, 7.7, 23.863], [3.781, 10.464, 25.631], [3.877, 6.713, 15.553], [10.42, 10.267, 17.942], [1.909, 9.95, 21.558], [1.52, 5.092, 16.93], [7.28, 1.334, 24.156], [3.781, 6.585, 24.154], [5.492, 10.001, 21.573], [6.982, 7.235, 18.036], [7.82, 5.117, 14.134], [6.029, 4.752, 14.029], [0.156, 7.379, 19.745], [2.398, 1.301, 16.471], [3.775, 1.527, 14.079], [1.487, 3.303, 16.922], [2.717, 5.634, 19.844], [0.171, 1.075, 21.98], [1.646, 7.113, 16.28], [4.317, 4.868, 18.631], [0.261, 2.333, 20.417], [0.217, 3.729, 21.833], [8.123, 4.82, 15.927], [3.221, 3.48, 15.711], [3.81, 0.562, 18.652], [5.396, 7.406, 16.676], [7.294, 8.94, 21.652], [10.394, 7.211, 17.589], [5.231, 3.519, 19.897], [3.085, 3.933, 12.988], [5.761, 9.582, 10.464], [5.43, 4.803, 17.143], [8.577, 7.325, 16.559], [5.728, 0.856, 20.093], [7.27, 9.169, 11.598], [8.981, 8.825, 19.705], [7.13, 7.491, 11.98], [9.015, 0.823, 19.922], [1.991, 8.498, 19.844], [3.235, 3.357, 18.329], [5.148, 2.645, 12.164], [3.948, 5.052, 14.41], [8.887, 2.714, 11.891], [8.124, 1.867, 16.079], [6.803, 3.295, 16.64]]}, "structure_after_r2SCAN": {"cell_angstrom": [10.5, 10.5, 31.0], "elements": "O Si Si O O O Si O O O O Si O Si Si O Si Si O O O Si Si O O O O O O O O O Si O O O Si Si O O O Si O O O O Si O Si O Si O O O O Si O O Si Si O O Si Si O O Si O Si O O O Hf O O Hf O O Hf O O O Hf Hf Hf O O Hf O O Hf O O Hf O O O Hf O O O O O O Hf Hf O O O O O O O O O O O Hf Hf O O O O O O Hf Hf O O Hf O O Hf Hf Hf O O O O Hf O Hf Hf Hf O Nb O In O O Nb O O In Nb Nb O O O O Nb O O O O O O In O Nb O O O O O O In In O In", "tags": "110111100111101011111011101101111001010000000011000001100111110010010000122122112221122122111222111111122111211212221221112122122211222221111221111111111111111111111111111111111111", "positions_angstrom": [[1.546, 2.576, 9.635], [2.19, 8.602, 9.393], [0.545, 3.571, 8.917], [8.505, 3.22, 13.877], [10.325, 4.487, 10.069], [7.347, 1.572, 11.145], [3.566, 2.402, 12.588], [4.433, 6.752, 5.33], [5.133, 9.379, 5.826], [8.769, 9.301, 10.464], [4.858, 5.526, 9.542], [9.546, 5.648, 10.935], [7.704, 9.964, 13.234], [8.955, 9.348, 6.967], [3.62, 1.917, 15.479], [5.259, 4.156, 5.386], [10.416, 7.236, 13.365], [8.877, 10.129, 18.489], [5.198, 9.17, 16.595], [3.347, 9.762, 9.496], [10.472, 6.596, 11.857], [8.358, 6.497, 8.221], [9.066, 9.778, 14.158], [1.229, 6.889, 14.208], [9.687, 0.808, 14.202], [4.256, 7.725, 7.768], [8.839, 6.525, 9.757], [8.519, 4.871, 11.954], [6.817, 6.023, 8.144], [0.121, 2.965, 15.491], [8.82, 9.121, 15.577], [7.425, 10.079, 17.875], [4.827, 10.477, 9.466], [9.848, 2.943, 7.943], [9.446, 10.3, 8.181], [6.671, 6.948, 15.199], [4.066, 5.213, 5.764], [1.141, 1.851, 11.05], [5.896, 3.523, 7.797], [5.955, 1.586, 5.871], [10.474, 4.151, 5.654], [6.244, 3.152, 6.251], [1.408, 8.662, 8.004], [2.59, 8.597, 5.763], [10.284, 9.016, 6.042], [8.441, 7.936, 7.541], [5.989, 2.389, 10.786], [-0.042, 0.842, 10.482], [6.064, 0.06, 6.485], [7.864, 3.404, 6.064], [1.165, 8.214, 6.471], [2.559, 4.74, 5.317], [1.379, 4.453, 7.82], [0.324, 2.712, 12.118], [10.085, 8.834, 13.27], [1.242, 4.994, 6.268], [0.971, 6.608, 6.3], [2.589, 1.468, 11.661], [9.273, 2.195, 14.955], [10.056, 9.955, 9.741], [4.91, 1.53, 9.935], [6.593, 3.795, 10.128], [9.262, 3.897, 6.729], [3.867, 6.323, 8.557], [2.714, 7.031, 9.532], [5.434, 0.229, 7.985], [4.122, 8.143, 6.17], [0.859, 9.038, 10.237], [6.134, 4.733, 8.858], [9.126, 5.378, 7.37], [7.634, 10.082, 6.328], [3.843, 5.244, 7.364], [3.59, 2.001, 19.956], [5.371, 7.68, 23.67], [5.37, 10.403, 23.477], [1.78, 10.431, 17.74], [8.871, 7.679, 23.669], [7.123, 5.194, 25.432], [8.859, 4.904, 21.326], [7.064, 3.737, 21.491], [8.873, 10.403, 23.477], [0.12, 2.753, 25.482], [8.871, 3.901, 25.058], [7.157, 2.232, 20.138], [3.612, 7.45, 20.052], [3.62, 5.194, 25.432], [8.869, 2.429, 23.669], [5.59, 0.352, 17.748], [3.62, 8.002, 25.484], [7.12, 2.752, 25.487], [8.856, 10.013, 21.45], [0.038, 8.96, 21.579], [3.981, 6.796, 17.956], [8.872, 9.15, 25.06], [0.121, 8.002, 25.483], [0.122, 10.444, 25.434], [1.514, 0.666, 19.799], [1.956, 4.762, 21.436], [3.586, 0.929, 21.709], [3.563, 8.923, 21.557], [8.714, 6.156, 19.784], [5.371, 5.986, 19.82], [8.942, 3.301, 19.896], [0.12, 5.194, 25.432], [1.871, 3.9, 25.058], [7.044, 7.391, 19.917], [7.082, 6.271, 21.786], [5.3, 8.615, 19.761], [7.121, 10.443, 25.434], [9.132, 6.558, 14.166], [2.26, 8.902, 16.79], [8.872, 5.154, 23.474], [3.633, 6.311, 21.832], [1.872, 10.402, 23.477], [5.371, 5.154, 23.476], [5.371, 2.429, 23.671], [7.222, 0.995, 21.832], [5.371, 3.9, 25.059], [7.12, 6.565, 23.958], [1.872, 3.032, 20.339], [5.05, 1.648, 16.209], [0.242, 6.188, 21.554], [1.871, 2.428, 23.669], [3.68, 3.697, 21.808], [3.621, 2.753, 25.484], [3.62, 1.314, 23.96], [5.314, 4.793, 21.474], [7.121, 8.002, 25.486], [1.87, 5.154, 23.475], [1.871, 9.15, 25.059], [6.668, 2.141, 18.212], [0.496, 2.574, 18.244], [0.12, 6.564, 23.957], [5.372, 9.15, 25.06], [0.119, 1.314, 23.959], [1.87, 7.68, 23.667], [3.621, 10.444, 25.435], [3.856, 6.689, 15.343], [10.27, 10.265, 17.753], [1.776, 9.914, 21.374], [1.618, 5.108, 16.905], [7.12, 1.314, 23.96], [3.62, 6.565, 23.958], [5.343, 9.964, 21.388], [6.888, 7.198, 17.834], [7.722, 5.181, 14.036], [5.957, 4.742, 13.867], [0.02, 7.343, 19.602], [2.305, 1.339, 16.301], [3.7, 1.488, 13.945], [1.457, 3.317, 16.79], [2.612, 5.578, 19.658], [0.012, 1.058, 21.788], [1.634, 7.09, 16.212], [4.178, 4.85, 18.427], [0.121, 2.304, 20.214], [0.062, 3.707, 21.635], [8.031, 4.824, 15.833], [3.194, 3.496, 15.543], [3.655, 0.508, 18.482], [5.34, 7.354, 16.46], [7.15, 8.913, 21.446], [10.335, 7.139, 17.464], [5.083, 3.506, 19.731], [2.976, 3.887, 12.798], [5.75, 9.59, 10.463], [5.348, 4.762, 16.995], [8.536, 7.264, 16.402], [5.56, 0.834, 19.933], [7.262, 9.151, 11.578], [8.864, 8.795, 19.515], [7.106, 7.481, 12.0], [8.87, 0.792, 19.733], [1.852, 8.455, 19.684], [3.148, 3.258, 18.171], [5.109, 2.641, 12.116], [3.862, 5.045, 14.169], [8.846, 2.719, 11.85], [8.201, 1.894, 16.084], [6.761, 3.255, 16.509]]}, "run_times": ["melt and quench of 2 cells with the learned potential PET-MAD, 64 runs (180 atoms): 2,372 to 5,645 s each on 4 vCPUs (AMD EPYC, Intel Xeon).", "r²SCAN relaxation, 128 runs (180 atoms): 135 to 1,018 s each on 16 vCPUs (AMD EPYC, Intel Xeon).", "HSE06 single point, 4 runs (180 atoms): 771 to 895 s each on 16 vCPUs (AMD EPYC)."]}